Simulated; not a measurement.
{"film": "amorphous In–Ga oxide (In:Ga = 1:1)", "defect": "an oxygen vacancy", "series": "Oxygen vacancies in amorphous In–Ga oxide (In:Ga = 1:1), from site to site", "method": "Plane-wave PAW DFT in our DFT code, at the one k-point (¼, ¼, ¼) and at the film's own fixed lattice. r²SCAN found the structures, with the middle of a smooth cutoff at 330 eV in the searches and then at 540 eV. HSE06, DD-PBE0 and HISS are single points at those structures, at 510 eV. DD-PBE0 has 1/ε∞ = 0.275 of exact exchange, by the film's calculated ε∞, and HISS is a double range-separated hybrid. An even number of electrons was relaxed without spin, and then tested for a lower magnetic state in r²SCAN, but in the hybrids only at saddles with a narrow gap. \"HSE06, relaxed\" is no single point, but has each structure converged again in HSE06. At each charge DFT relaxed starting structures about the site, and for a full shell that stayed there a learned potential proposed more. The lowest form at the site was taken, which needn't be the lowest in the cell. Where hops were searched, it then settled, step by step, into any lower minimum that it reaches with its electrons kept, either over less than 0.2 eV or, if that minimum is no hop away, by a way no higher than its lowest hop. Values are for the settled form unless they say otherwise. A vacancy lies at that O site of the perfect film which is left over when all O are matched to those by the least movement, so it can move while trapped electrons stay on some of the same metals. An ionised one often settles at another site, and its main level then includes that move. Annealing, which wasn't done, would let an ionised one find lower sites and the glass close up further about it, and so raise its levels. A formation energy has the Fermi level at the conduction edge, counts O from ½O₂ and H from ½H₂ at rest, and has Kumagai and Oba's correction for a charge's images. A level (q/q′) is the Fermi level at which those charges tie. Levels are counted from the same method's conduction edge in the perfect cell, with its atoms at rest, so a negative one is in the gap and a positive one in the band. That edge is at Γ, from a 2×2×2 mesh. Electrons that spread over more than a quarter of the atoms are the band's, and give no value. Atoms' shares and charges, lengths and harmonic wavenumbers are r²SCAN's. A free energy adds the ideal gas and three modes for each atom that comes or goes, and no other change in the film's vibrations or edges. To see whether the glass itself had relaxed, each full shell's form was undone, with any missing O put back in the best of up to 25 holes. A form one hop away wasn't, and may include such a gain. It's the end of one of the lowest few hops, and others may end lower. In, Ga and Zn count as bonded to O within 2.65, 2.35 and 2.5 Å, and to H within 2.45, 2.2 and 2.25. A bond to O is broken or made if it passes that by 0.15 Å on both sides. Coordinates are in Å from the O, the vacant site, the H or the middle of two H.", "film's_making": "The film is modelled by 8 cubic, periodic and stoichiometric cells of 180 atoms, with no surface and no hydrogen of their own. A learned potential cooled each from a melt, at 10 K/ps from 1,900 to 700 K, at no pressure. r²SCAN relaxed the cells to zero pressure, though a cube keeps a shear stress of about 1 GPa, and aged them: it put a vacancy (neutral, and +2) or a proton at each O, or a hydride beside each metal atom, relaxed, undid that and relaxed again, and kept any form that was over 0.04 eV lower with no O–O or metal–metal bond. A wider search can still find lower ones. A sputtered or ALD film isn't made so, and its structure may differ.", "known_errors": "At 34 sites r²SCAN's search was repeated with twice the effort and another seed. Of their 60 forms, 49 kept their energy within 0.05 eV. Seven came out lower, by up to 0.4 eV (about 30% of r²SCAN's gap), and four higher, by up to 0.75. Forms in five compositions were relaxed again in cells eight times as large, in r²SCAN at the lower cutoff and with no new search. Some bare vacancies then gave their electrons to the band, and fell by 0.4 to 1.5 eV (30% of r²SCAN's gap or more), so the small cell can hold forms that a film wouldn't. They were all three neutral ones whose filled level lay within 0.3 eV of the conduction edge, three of 13 from there to 0.7, and seven of nine at +1 within 0.6, but none of 13 deeper forms. With electrons kept at the defect, 39 levels moved by 0.05 eV (root mean square; 4% of that gap), and 81 formation energies by 0.06, but 20 others, in which more than five atoms move over 0.5 Å, by 0.18 (15%). At the same structures, 16 r²SCAN levels differed in VASP by 0.04 eV, and 40 formation energies by 0.07 (root mean squares; 3 and 5% of the gap). From each method's conduction edge, 29 levels lay on average 0.57 eV higher in r²SCAN than in the RPA with G₀W₀'s edge, and 0.40 higher in HSE06 (19 and 14% of G₀W₀'s gap). DD-PBE0's and HISS's differed from the RPA's by 2 and 5% of it (root mean squares), though their gaps are 17% wider. Where the ionised vacancy barely stays at its site, how far it settles depends on the search. ", "lab_check": "We found no measured thermodynamic level or formation energy of this defect in an amorphous film, so those and their trends with composition are unchecked. In crystalline ZnO, each method makes the vacancy deep, with no stable +1 charge, as is observed. Its filled level's depth there was 32% (1.0 eV) less than its absorption peak's energy in HSE06, which misses our bar of 0.8 eV, and 9 to 11% less in DD-PBE0 and HISS. With no bar set, 53 neutral vacancies' filled levels in amorphous InGaZnO₄ were compared with the mean optical depths of states in two sorts of transistor, which were put down to vacancies only by comparison with DFT. On average HSE06's were 17 and 31% too shallow, DD-PBE0's 36 and 13% too deep, and HISS's within 15%. HSE06's gap of amorphous InGaZnO₄ is 21% under measured ones, and DD-PBE0's and HISS's are 8 to 9% over.", "cell": {"atoms": "In36 Ga36 O108", "side_Å": 13.16, "film's_density_g/cm³": 6.02}, "site": "cell 8, site 135 (InGa2), an O that was chosen at random, apart from its cell's others", "that_O_in_the_perfect_film": {"its_metals_(and_how_many_O_each_has)": "Ga at 1.83 Å (4 O), Ga at 1.92 Å (5 O), In at 2.05 Å (5 O)", "Bader_charge_e": -1.29, "electron's_potential_energy_over_the_mean_at_O_eV": 0.05, "atoms_within_3.5_Å_xyz": "O 0.00 0.00 0.00; Ga 1.55 -0.82 -0.52; Ga 0.26 0.07 1.90; In -1.79 -0.34 -0.95; O 2.26 -0.24 1.08; O -1.30 -1.09 2.17; O -0.69 -1.56 -2.35; O -2.71 1.17 0.16; O -0.43 1.78 2.33; O 2.58 0.02 -1.81; O 0.88 -2.66 1.60; O 1.76 -2.54 -1.22; O -2.53 -2.21 -0.30"}, "cell's_gap_eV": {"r²SCAN": 1.48, "HSE06": 2.55, "DD-PBE0": 3.5, "HISS": 3.57, "HSE06, relaxed": 2.63}, "calculated_static_permittivity_in_the_correction": 12.9, "charges": [{"charge": "+2", "starting_structures": "28, of which 1 went to another place or bonding", "film's_change": {"furthest_move": "O by 1.27 Å", "move_over_0.5_Å": "7 O, 1 In and 2 Ga", "bonds_broken": "4 In–O and 4 Ga–O", "bonds_made": "3 In–O and 2 Ga–O"}, "atoms_within_3.5_Å_xyz": "O -0.75 -0.73 1.09; Ga 0.66 0.27 1.70; In -1.71 -0.43 -0.78; O 2.01 0.12 0.41; O -0.58 -1.45 -2.23; O -0.28 1.81 2.22; O -2.63 1.18 0.15; Ga 2.58 -1.12 -0.83; Ga -0.97 -2.62 1.56; O 0.88 -2.79 1.53; O -2.42 -2.37 -0.10; O 2.53 0.02 -2.28; O 1.78 -2.68 -1.33", "formation_energy_eV": {"r²SCAN": 2.14, "HSE06": 2.19, "DD-PBE0": 2.97, "HISS": 2.91, "HSE06, relaxed": 2.29}, "of_which_the_images'_correction_in_r²SCAN_eV": 0.3}, {"charge": "+1", "starting_structures": "3, of which 3 gave electrons to the conduction band", "no_form": "r²SCAN found none here, and the hybrids weren't tried."}, {"charge": "0", "starting_structures": "25, of which 7 gave electrons to the conduction band", "trapped_electrons": {"of_the_highest_filled_level": "Ga with 3 O has 21% (and gains 0.67 e), In with 4 O has 17% (and gains 0.53 e)", "closest_of_those_metals": "Ga–In at 2.63 Å, against 3.40 in the perfect film"}, "film's_change": {"furthest_move": "O by 0.77 Å", "move_over_0.5_Å": "1 O and 1 Ga", "bonds_broken": "1 Ga–O", "bonds_made": "1 Ga–O"}, "atoms_within_3.5_Å_xyz": "Ga 1.04 -0.61 -0.77; O 1.60 0.08 0.85; In -1.58 -0.34 -0.91; Ga 0.31 0.14 2.19; O -1.19 -1.01 2.18; O -2.64 1.14 0.18; O -0.42 1.83 2.40; O 2.51 0.09 -1.73; O 1.64 -2.42 -1.23; O -0.94 -1.88 -2.54; O 0.92 -2.69 1.70; O -2.51 -2.17 -0.29", "trapped_electrons'_Kohn–Sham_level_eV": {"r²SCAN": -0.92, "HSE06": -1.59, "DD-PBE0": -2.46, "HISS": -2.24, "HSE06, relaxed": -1.61}, "formation_energy_eV": {"r²SCAN": 3.01, "HSE06": 2.76, "DD-PBE0": 2.8, "HISS": 3.07, "HSE06, relaxed": 2.77}}], "level_(+2/0)_from_the_conduction_edge_eV": {"r²SCAN": 0.43, "HSE06": 0.29, "DD-PBE0": -0.09, "HISS": 0.08, "HSE06, relaxed": 0.24}, "stable_charge_at_the_conduction_edge,_before_any_hop": {"r²SCAN": "+2", "HSE06": "+2", "DD-PBE0": "0", "HISS": "+2", "HSE06, relaxed": "+2"}, "those_methods_agree_on_it": false, "note_on_the_runs": "A run of rough relaxations has up to four, with the time of all and the steps of the longest.", "run_times": ["rough r²SCAN relaxations of a search, in our DFT code, 25 runs (179 to 180 atoms): 45 to 533 s each on 8 vCPUs (AMD EPYC).", "relaxations with a learned potential, and not DFT, 2 runs (179 atoms): 6 to 7 s each on one shared H100.", "r²SCAN relaxation and single point, in our DFT code, 2 runs (179 atoms): 285 to 289 s each on 8 vCPUs (AMD EPYC).", "single points in HSE06, DD-PBE0, HISS, with the search for lower states, in our DFT code, 3 runs (179 to 180 atoms): 46 to 53 s each on one H200.", "HSE06 relaxation and single point, in our DFT code, 3 runs (179 to 180 atoms): 21 to 31 s each on one H200.", "rough r²SCAN relaxations of a search, in our DFT code (179 atoms): 854 s on 4 vCPUs (Intel Xeon).", "the molecule O₂ in each method, in our DFT code (2 atoms): 256 s on 8 vCPUs (AMD EPYC).", "r²SCAN force constants by finite differences, in our DFT code (180 atoms): 317 s on 8 vCPUs (AMD EPYC).", "r²SCAN relaxation and single point, in our DFT code (180 atoms): 12 s on one H200.", "single points in r²SCAN, HSE06, DD-PBE0, HISS, with the search for lower states, in our DFT code (180 atoms): 130 s on one H200.", "single points in HSE06, with the search for lower states, in our DFT code (180 atoms): 44 s on one H200."]}